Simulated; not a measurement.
{"formula": "KCr2F12", "space_group": "P-1", "property": "band gap", "method": {"name": "HSE06, without phonons or spin–orbit coupling", "program": "dft", "known_error": "In our tests HSE06 and r²SCAN disagreed on which magnets are half-metals, as on Co₂MnSi and Co₂FeSi, and we have no test of one spin's gap against measurement."}, "notes": ["HSE06 exaggerates a metal's splitting of the spins, and can make a half-metal of one that really has no such gap, or no moments.", "The calculation keeps the crystal's symmetry, so it could miss a gap that needs orbitals or charges to order, or atoms to pair.", "The remaining notes are on the crystal's structure and ground state.", "r²SCAN+U+rVV10 can choose the wrong magnetic order, or give one to a crystal that really has none."], "caution": "The crystal's structure or ground state is in some doubt; see the notes after the results.", "values": {"band_gap_eV": 0.0, "gap_of_one_spin_eV": 4.08, "sizes_of_the_largest_moments_within_atomic_spheres_μB": {"Cr": 0.52}}, "structure": {"cell": {"a": 4.725, "b": 4.742, "c": 8.744, "alpha": 101.6, "beta": 91.94, "gamma": 97.87}, "sites": [["K", "1a", 0, 0, 0], ["Cr", "2i", 0.3924, 0.3118, 0.7228], ["F", "2i", 0.1243, 0.4624, 0.8377], ["F", "2i", 0.1763, 0.9745, 0.6912], ["F", "2i", 0.2412, 0.386, 0.5577], ["F", "2i", 0.3349, 0.8336, 0.3772], ["F", "2i", 0.3943, 0.3492, 0.2275], ["F", "2i", 0.4662, 0.7731, 0.1031]], "relaxed_in": "r²SCAN+U+rVV10 (U = 1 eV on Cr)", "starting_structure": "a guess, made by putting other elements into another crystal's structure, and relaxing or resizing it with learned potentials"}, "ground_state": {"method": "r²SCAN+U+rVV10", "program": "dft", "energy_above_hull_meV_per_atom": 12, "band_gap_eV": 0.0, "magnetic_order": "ferromagnetic", "kind_of_order_is_decided_in_this_method": false}, "notes_on_the_results": {"notes": ["It is a half-metal in HSE06: the minority spin has a gap of 4.08 eV, with the Fermi level about 2.0 eV above the gap's lower edge.", "In r²SCAN+U+rVV10 it is a half-metal too.", "The remaining notes are on the crystal's structure and ground state.", "The crystal's relaxation began in space group P1 with 15 atoms in the primitive cell, and ended within 0.03 Å of the higher symmetry of space group P-1.", "The magnetic order is undecided, since the lowest states are too close to rank with confidence.", "The ground state's Fermi level lies about 0.2 eV above a gap of about 1.4 eV, with 1 electron between them for every 15 atoms.", "The crystal comes out as a metal with its U, which suits insulators: a U favours moments, and an order of charges or orbitals that would open a gap can be missed."]}, "run_times": {"this_property": ["HSE06 single point with band energies, 2 runs (15 atoms, 96 k-points, bands at 7 k-points, spin-polarised): 4.3 to 5.5 min each on 16 vCPUs (Intel Xeon).", "PBEsol+U single point, 2 runs (15 atoms, 18 k-points, spin-polarised): 8 to 13 s each on 4 vCPUs (Intel Xeon).", "PBEsol+U search for the lowest filling of the orbitals (15 atoms, 18 k-points, spin-polarised, light settings): 2.1 min on 4 vCPUs (Intel Xeon).", "Together these used 2.8 vCPU-hours."]}}